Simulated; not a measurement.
{"series": "Knocking Si, kicked with any ligands of its own, off Si(100)-(2×1), with one H on each dimer atom, along the normal, after a modification (H replaced by Cl)", "what_changes": "the coverage, and with it the site", "about": "These values are gathered from the members' own records, and the series may have further members that aren't given here. A pair of members is compared in the methods that have both. The methods disagree on it if two put it in opposite orders, each by more than any stated margin, and it's otherwise too close to tell if one is within that margin. Signs are counted likewise. A percentage is null where the mean size is within the margin. Agreement between methods doesn't show that they're right.", "quantities": [{"quantity": "the least kick that takes it off, in eV", "methods_and_checks": ["Molecular dynamics in r²SCAN in VASP, on few k-points, with each threshold found to within 3%. Where surfaces are compared, each has one site, chosen for its few bonds to the host, and beside a foreign atom if any is. It needn't be the easiest site. A group's atoms all get the same velocity, and the threshold for a recoil of just one of them could be quite different. A sample was searched again in other functionals. Three thresholds in r²SCAN were checked against electron-beam damage. A threshold's largest part is the energy to free an atom, which was checked by 24 elements' cohesive energies, without zero-point or spin–orbit terms. In r²SCAN those are a mean of 0.36 eV (6%) off, and the differences between elements 0.51 eV (25%), of which 94% have the right sign. The three thresholds meet the marks that were set beforehand, but those differences miss theirs, of 20%, so a comparison between elemental solids is rough."], "members": [{"member": "none: SiH from atom 48, with 3 bonds to Si", "r²SCAN": 9.39}, {"member": "1 in the cell, or 0.8 per nm²: SiCl from atom 71, with 3 bonds to Si", "note": "After a weaker kick it comes back while moving fast sideways, and might then bounce off.", "r²SCAN": 9.48}, {"member": "2 in the cell, or 1.7 per nm²: SiCl from atom 69, with 3 bonds to Si", "note": "Its own record lists doubts.", "r²SCAN": 9.89}, {"member": "4 in the cell, or 3.4 per nm²: SiCl from atom 71, with 3 bonds to Si", "r²SCAN": 9.7}, {"member": "6 in the cell, or 5.1 per nm²: SiCl from atom 66, with 3 bonds to Si", "note": "After a weaker kick it comes back while moving fast sideways, and might then bounce off.", "r²SCAN": 9.3}, {"member": "8 in the cell, or 6.8 per nm²: SiCl from atom 64, with 3 bonds to Si", "r²SCAN": 9.29}]}, {"quantity": "the frozen removal energy, in eV", "methods_and_checks": ["In VASP, on few k-points. The energy to take the kicked atoms far away with every atom frozen, theirs and the slab's, as single points on the r²SCAN structure. The slab and the free atoms are each neutral, and each the lowest that a few starting spins led to. The other methods start from r²SCAN's electronic states, and only rVV10 has long-range dispersion. Nothing relaxes, so it's more than a desorption energy. It can't be measured."], "members": [{"member": "none: SiH from atom 48, with 3 bonds to Si", "r²SCAN": 7.1, "r²SCAN+rVV10": 7.25, "PBEsol": 7.16, "RPBE": 6.42, "HSE06": 7.18}, {"member": "1 in the cell, or 0.8 per nm²: SiCl from atom 71, with 3 bonds to Si", "r²SCAN": 6.41, "r²SCAN+rVV10": 6.63, "PBEsol": 6.42, "RPBE": 5.67, "HSE06": 6.48}, {"member": "2 in the cell, or 1.7 per nm²: SiCl from atom 69, with 3 bonds to Si", "note": "Its own record lists doubts.", "r²SCAN": 6.3, "r²SCAN+rVV10": 6.54, "PBEsol": 6.27, "RPBE": 5.52, "HSE06": 6.37}, {"member": "4 in the cell, or 3.4 per nm²: SiCl from atom 71, with 3 bonds to Si", "r²SCAN": 6.29, "r²SCAN+rVV10": 6.53, "PBEsol": 6.25, "RPBE": 5.49, "HSE06": 6.34}, {"member": "6 in the cell, or 5.1 per nm²: SiCl from atom 66, with 3 bonds to Si", "r²SCAN": 6.25, "r²SCAN+rVV10": 6.51, "PBEsol": 6.19, "RPBE": 5.43, "HSE06": 6.3}, {"member": "8 in the cell, or 6.8 per nm²: SiCl from atom 64, with 3 bonds to Si", "r²SCAN": 6.24, "r²SCAN+rVV10": 6.5, "PBEsol": 6.16, "RPBE": 5.38, "HSE06": 6.27}], "agreement": {"margin": 0.1, "all methods": {"on_each_member's_sign": {"agree": 6, "disagree": 0}, "on_each_pair's_order": {"agree": 7, "disagree": 0, "too_close_to_tell": 8}}, "r²SCAN+rVV10 against r²SCAN": {"on_each_member's_sign": {"agree": 6, "disagree": 0}, "on_each_pair's_order": {"agree": 7, "disagree": 0, "too_close_to_tell": 8}, "mean_difference": 0.228, "mean_absolute_difference_as_percent_of_the_mean_size": 3.6, "mean_absolute_difference_in_changes_between_members_as_percent_of_their_mean_size": 14.0}, "PBEsol against r²SCAN": {"on_each_member's_sign": {"agree": 6, "disagree": 0}, "on_each_pair's_order": {"agree": 9, "disagree": 0, "too_close_to_tell": 6}, "mean_difference": -0.0233, "mean_absolute_difference_as_percent_of_the_mean_size": 0.7, "mean_absolute_difference_in_changes_between_members_as_percent_of_their_mean_size": 19.2}, "RPBE against r²SCAN": {"on_each_member's_sign": {"agree": 6, "disagree": 0}, "on_each_pair's_order": {"agree": 9, "disagree": 0, "too_close_to_tell": 6}, "mean_difference": -0.78, "mean_absolute_difference_as_percent_of_the_mean_size": 12.1, "mean_absolute_difference_in_changes_between_members_as_percent_of_their_mean_size": 24.2}, "HSE06 against r²SCAN": {"on_each_member's_sign": {"agree": 6, "disagree": 0}, "on_each_pair's_order": {"agree": 9, "disagree": 0, "too_close_to_tell": 6}, "mean_difference": 0.0583, "mean_absolute_difference_as_percent_of_the_mean_size": 0.9, "mean_absolute_difference_in_changes_between_members_as_percent_of_their_mean_size": 6.9}}}]}